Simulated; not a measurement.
{"formula": "TiNb3Mn8", "space_group": "Cm", "property": "relaxed structure and formation energy", "method": {"name": "r²SCAN", "program": "dft", "known_error": "On magnetic metals in our tests, it missed measured formation enthalpies by 0.08 eV per atom and volumes by 2% on average. Its competing phases and elements may have used any of our builds. Put on one zero, their energies agreed within 0.13 meV per atom in nine of ten, but about one magnetic run in fifty ended in another state."}, "notes": ["A learned potential took the relaxation's first steps, and DFT finished it. No distortion of lower symmetry was looked for, except any that an order of spins or orbitals brings, so the crystal may be unstable against one.", "In our tests the cohesive energies of 22 transition metals missed by 0.4 eV per atom on average, and a compound carries its elements' errors in proportion.", "The states at the Fermi level are averaged over about 0.1 eV.", "A label such as Nb1 counts that element's sites, in the structure's order.", "The formation energy is relative to ω-Ti (lower in r²SCAN than its usual form), bcc Nb and antiferromagnetic δ-Mn (lower in r²SCAN than its usual form).", "r²SCAN can give a metal moments that are too large, or that the real one lacks, and can choose the wrong order.", "r²SCAN's large moments on Mn made several metals' volumes over 5% too large in our tests."], "caution": "Some of these results are doubtful; see the notes after them.", "structure": {"cell": {"a": 8.546, "b": 5.044, "c": 8.096, "beta": 90.04}, "sites": [["Ti", "2a", 0, 0, 0], ["Nb", "2a", 0.0016, 0, 0.6267], ["Nb", "2a", 0.3316, 0, 0.1266], ["Nb", "2a", 0.333, 0, 0.4939], ["Mn", "2a", 0.511, 0, 0.8117], ["Mn", "2a", 0.6611, 0, 0.0657], ["Mn", "2a", 0.6663, 0, 0.5602], ["Mn", "2a", 0.856, 0, 0.3109], ["Mn", "4b", 0.0938, 0.2469, 0.313], ["Mn", "4b", 0.2696, 0.246, 0.814]], "relaxed_in": "r²SCAN", "before_relaxation": {"source": "a guess, made by putting other elements into another crystal's structure, and relaxing or resizing it with learned potentials", "space_group": "P3m1", "cell": {"a": 5.101, "c": 7.869}, "sites": [["Ti", "1a", 0, 0, 0], ["Nb", "1a", 0, 0, 0.3827], ["Nb", "1b", "1/3", "2/3", 0.4948], ["Nb", "1b", "1/3", "2/3", 0.881], ["Mn", "1c", "2/3", "1/3", 0.4374], ["Mn", "1c", "2/3", "1/3", 0.9411], ["Mn", "3d", 0.4972, 0.5028, 0.1838], ["Mn", "3d", 0.836, 0.164, 0.6968]]}}, "values": {"formation_energy_eV_per_atom": -0.042, "energy_above_hull_meV_per_atom": 33, "cohesive_energy_eV_per_atom": 4.19, "band_gap_eV": 0.0, "states_at_fermi_level_per_eV_per_atom": 0.68, "unenhanced_sommerfeld_coefficient_mJ_per_K2_per_mol_of_atoms": 1.6, "density_g_per_cm3": 7.29, "volume_Å3_per_atom": 14.54, "magnetic_order": "ferrimagnetic", "kind_of_order_is_decided_in_this_method": false, "net_moment_μB_per_formula_unit": 5.0, "dimensions_of_bonding": 3, "is_polar": true, "nearest_neighbours_Å": {"Mn–Mn": 2.38, "Ti–Mn": 2.79, "Nb–Mn": 2.81}, "neighbours": {"Ti": "12 Mn at 2.79 to 3.02 Å and 4 Nb (1 at 3.01, 1 at 3.02 and 2 at 3.08 Å)", "Nb1": "12 Mn at 2.81 to 3.01 Å, 1 Ti at 3.02 Å and 3 Nb (1 at 3.03 and 2 at 3.10 Å)", "Nb2": "12 Mn at 2.82 to 2.99 Å, 1 Nb at 2.97 Å and 3 Ti (1 at 3.01 and 2 at 3.08 Å)", "Nb3": "12 Mn at 2.81 to 2.99 Å and 4 Nb (1 at 2.97, 1 at 3.03 and 2 at 3.10 Å)", "Mn1": "6 Mn at 2.41 to 2.55 Å, 4 Nb (2 at 2.93, 1 at 2.98 and 1 at 2.99 Å) and 2 Ti at 2.95 Å [icosahedron]", "Mn2": "6 Mn at 2.42 to 2.59 Å, 3 Nb (1 at 2.86 and 2 at 2.95 Å) and 3 Ti (2 at 2.92 and 1 at 2.95 Å) [icosahedron]", "Mn3": "6 Mn at 2.43 to 2.59 Å and 6 Nb at 2.90 to 2.95 Å [icosahedron]", "Mn4": "6 Mn (2 at 2.38, 2 at 2.58 and 2 at 2.59 Å), 1 Ti at 2.80 Å and 5 Nb (1 at 2.84, 2 at 2.93 and 2 at 2.94 Å) [icosahedron]", "Mn5": "6 Mn at 2.38 to 2.58 Å, 5 Nb at 2.81 to 2.99 Å and 1 Ti at 2.93 Å [icosahedron]", "Mn6": "6 Mn at 2.41 to 2.58 Å, 2 Ti at 2.79 and 3.02 Å and 4 Nb at 2.81 to 3.01 Å [icosahedron]"}, "lowest_mixture_of_other_formulas": [{"formula": "NbMn2", "space_group": "P6_3/mmc", "share_of_atoms": 0.75, "formation_energy_eV_per_atom": -0.055, "structure_is_from": "the Materials Project"}, {"formula": "TiMn2", "space_group": "P6_3/mmc", "share_of_atoms": 0.25, "formation_energy_eV_per_atom": -0.134, "structure_is_from": "the Materials Project"}], "energy_above_that_mixture_meV_per_atom": 33}, "notes_on_the_results": {"notes": ["The hull is built from a list of measured and predicted phases of these elements, in the same method. Most of those were relaxed by a learned potential and then loosely by DFT, which in a few left the potential's cell as it was. Where a further search of such a phase's structure and magnetic order ended lower and lowers the hull, that result counts.", "The crystal's relaxation began in space group P3m1 with 12 atoms in the primitive cell, and didn't keep that symmetry.", "Another structure of this formula, one built by analogy with a form of Nb₃Mn₈Os, in space group Cm too but with its atoms arranged differently, lies 18 meV per atom above the crystal.", "The magnetic order is undecided, since the runs disagree on how the lowest states rank.", "Against the structure on which the magnetic orders were first compared, the lowest one's relaxation strains the crystal by up to 3.1% and shifts atoms by up to 0.11 Å."]}, "run_times": {"relaxation_and_ground_state": ["The learned potential PET-OMat, first guess at the structure, which DFT may not use (12 atoms): 6 s on 4 vCPUs (Intel Xeon).", "r²SCAN single point, 2 runs (12 atoms, spin-polarised): 48 s (75 k-points) and 1.7 min (288 k-points, light settings) on 4 vCPUs (AMD EPYC).", "r²SCAN relaxation, 8 runs (spin-polarised): from 51 s (12 atoms, 288 k-points, 10 steps) to 2.4 min (12 atoms, 288 k-points, 7 steps) on 16 vCPUs (AMD EPYC), summing to 11 min.", "r²SCAN single point, 15 runs (12 atoms, 288 k-points, light settings): from 17 s to 63 s (spin-polarised) on 4 vCPUs (AMD EPYC), summing to 10 min.", "r²SCAN single point, 48 runs (spin-polarised): from 19 s (12 atoms, 288 k-points, light settings) to 95 s (12 atoms, 540 k-points) on 16 vCPUs, summing to 26 min.", "r²SCAN single point with band energies (12 atoms, 480 k-points, bands at 356 k-points, spin-polarised): 1.8 min on 16 vCPUs (AMD EPYC).", "Together these used 11 vCPU-hours."]}}